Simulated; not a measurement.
{"formula": "Pd4PtSn", "space_group": "Cmmm", "property": "relaxed structure and formation energy", "method": {"name": "r²SCAN", "program": "our DFT code", "known_error": "On alloys and other crystals with few anions or none in our tests, it missed measured formation enthalpies by 0.05 eV per atom and volumes by 1.5% on average. Its competing phases and elements may have used any of our builds. Put on one zero, their energies agreed within 0.13 meV per atom in nine of ten, but about one magnetic run in fifty ended in another state."}, "notes": ["A learned potential took the relaxation's first steps, and DFT finished it. No distortion of lower symmetry was looked for, except any that an order of spins or orbitals brings, so the crystal may be unstable against one.", "The values with spin–orbit coupling rest on a further run, with no atom moved. All the others leave it out. In our tests on six compounds, our DFT code and VASP differed by 0.01 eV per atom on average in the coupling's effect on the formation energy.", "The hull is built from a list of measured and predicted phases of these elements, in the same method. Most of those were relaxed by a learned potential and then loosely by DFT, which in a few left the potential's cell as it was.", "In our tests the cohesive energies of 22 transition metals missed by 0.4 eV per atom on average, and a compound carries its elements' errors in proportion.", "The states at the Fermi level are averaged over about 0.1 eV.", "A label such as Pd1 counts that element's sites, in the structure's order.", "The formation energy is relative to fcc Pd (ferromagnetic in r²SCAN, unlike the real metal; the moments lower that metal by about 10 meV per Pd atom), fcc Pt and grey Sn.", "Our list of phases has no other structure of this formula, so none was compared.", "r²SCAN puts grey tin, the reference for Sn, about 0.1 eV per atom too far below white tin, the metal (against the real difference in Mehl et al., arXiv:2010.07168). So a metal's formation energy can be about 0.1 eV too high for each Sn atom, as our fit to measured intermetallics also finds, with a wide scatter. That changes its energy above the hull only where elemental Sn is a competing phase."], "values": {"formation_energy_eV_per_atom": -0.318, "energy_above_hull_meV_per_atom": 33, "cohesive_energy_eV_per_atom": 4.54, "band_gap_eV": 0.0, "states_at_fermi_level_per_eV_per_atom": 0.57, "unenhanced_sommerfeld_coefficient_mJ_per_K2_per_mol_of_atoms": 1.35, "density_g_per_cm3": 13.03, "volume_Å3_per_atom": 15.71, "magnetic_order": "none", "formation_energy_with_spin_orbit_eV_per_atom": -0.308, "band_gap_with_spin_orbit_eV": 0.0, "states_at_fermi_level_with_spin_orbit_per_eV_per_atom": 0.59, "dimensions_of_bonding": 3, "is_polar": false, "nearest_neighbours_Å": {"Pd–Pd": 2.78, "Pd–Pt": 2.78, "Pd–Sn": 2.78}, "neighbours": {"Pd1": "8 Pd (4 at 2.78 and 4 at 2.87 Å), 2 Pt at 2.79 Å and 2 Sn at 2.79 Å [cuboctahedron]", "Pd2": "2 Sn at 2.78 Å, 2 Pt at 2.78 Å and 8 Pd (2 at 2.78, 2 at 2.79 and 4 at 2.87 Å) [cuboctahedron]", "Pt": "8 Pd (4 at 2.78 and 4 at 2.79 Å) and 4 Sn at 2.87 Å [cuboctahedron]", "Sn": "8 Pd (4 at 2.78 and 4 at 2.79 Å) and 4 Pt at 2.87 Å [cuboctahedron]"}, "lowest_mixture_of_other_formulas": [{"formula": "Pd4Pt2Sn", "space_group": "C2/m", "share_of_atoms": 0.583, "formation_energy_eV_per_atom": -0.308, "structure_is_from": "Alexandria"}, {"formula": "Pd5Sn", "space_group": "Cmme", "share_of_atoms": 0.25, "formation_energy_eV_per_atom": -0.353, "structure_is_by_analogy": true}, {"formula": "Pd3Sn", "space_group": "Pm-3m", "share_of_atoms": 0.167, "formation_energy_eV_per_atom": -0.5, "structure_is_from": "the Materials Project"}], "energy_above_that_mixture_meV_per_atom": 33}, "structure": {"cell": {"a": 4.062, "b": 11.422, "c": 4.062}, "sites": [["Pd", "4i", 0, 0.3328, 0], ["Pd", "4j", 0, 0.1661, 0.5], ["Pt", "2a", 0, 0, 0], ["Sn", "2c", 0.5, 0, 0.5]], "relaxed_in": "r²SCAN", "before_relaxation": {"source": "a calculated one from the Alexandria database", "space_group": "Cmmm", "cell": {"a": 4.12, "b": 11.476, "c": 4.102}, "sites": [["Pd", "4i", 0, 0.3329, 0], ["Pd", "4j", 0, 0.166, 0.5], ["Pt", "2a", 0, 0, 0], ["Sn", "2c", 0.5, 0, 0.5]]}}, "notes_on_the_results": {"notes": ["The relaxed crystal is itself among the listed phases, one from Alexandria.", "No lower state came from starting with parallel or opposed spins."]}, "run_times": {"relaxation_and_ground_state": ["The learned potential PET-MAD, first guess at the structure, which DFT may not use (6 atoms): 15 s on 4 vCPUs (AMD EPYC).", "Our DFT code, r²SCAN single point, 12 runs: from 7 s (6 atoms, 120 k-points, spin-polarised) to 29 s (12 atoms, 210 k-points, spin-polarised, light settings) on 4 vCPUs (AMD EPYC), summing to 2.6 min.", "Our DFT code, r²SCAN single point, 2 runs (12 atoms, spin-polarised, light settings): 11 s (200 k-points) and 12 s (270 k-points) on 16 vCPUs (AMD EPYC).", "Our DFT code, r²SCAN relaxation (6 atoms, 400 k-points, 6 steps): 19 s on 4 vCPUs (AMD EPYC).", "Our DFT code, r²SCAN relaxation (6 atoms, 900 k-points, 5 steps): 13 s on 16 vCPUs (AMD EPYC).", "Our DFT code, r²SCAN single point with band energies (6 atoms, 480 k-points, bands at 369 k-points): 7 s on 16 vCPUs (AMD EPYC).", "Our DFT code, r²SCAN single point with density of states (6 atoms, 300 k-points, 2,400-point k-mesh for the density of states): 19 s on 4 vCPUs (AMD EPYC).", "Our DFT code, r²SCAN+SOC single point with density of states (6 atoms, 300 k-points, 2,400-point k-mesh for the density of states): 25 s on 16 vCPUs (AMD EPYC).", "Together these used 32 vCPU-minutes."]}}